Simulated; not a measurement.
{"formula": "Ca3(PO4)2", "space_group": "R-3m", "property": "point defect", "of": {"defect": "N on O's site", "site": ["O", "18h", 0.1602, 0.8398, 0.567]}, "method": {"name": "r²SCAN supercell at one k-point, searched from several starting structures in PBEsol, relaxed in VASP, given its energies by single points in our DFT code, corrected for its size, and set against HSE06's band edges", "program": "VASP 6.6.1 for the supercells' structures, with our DFT code for their energies, our DFT code for the band edges and the permittivity, and pydefect 0.10.1 for the correction", "known_error": "Twenty-four acceptors' levels were 0.26 eV from measured ones on average, and mostly too deep; formation energies were 0.5 eV off for Schottky and Frenkel pairs, nearly all in halides, and a like calculation of neutral oxygen vacancies was 0.8 eV off. All those tests but the oxygen vacancies' had VASP's energies for the supercells, and not our DFT code's. The cells weren't relaxed again in our DFT code, which would usually change the energies only slightly. A capture's relaxation and emission peak are more sensitive to that."}, "notes": ["The remaining notes are on the crystal's structure and ground state.", "The measured crystal that matches it was made under high pressure, and may be only metastable at normal pressure.", "A real form can lie above another if it is made at high pressure or temperature. DFT can also misrank two forms, as r²SCAN puts rutile above anatase, and hcp Co above bcc.", "The gap in r²SCAN is typically 20 to 30% too narrow, by our tests."], "structure": {"cell": {"a": 5.245, "c": 18.638}, "sites": [["Ca", "3a", 0, 0, 0], ["Ca", "6c", 0, 0, 0.2032], ["P", "6c", 0, 0, 0.4051], ["O", "6c", 0, 0, 0.3233], ["O", "18h", 0.1602, 0.8398, 0.567]], "relaxed_in": "r²SCAN", "starting_structure": "a measured one from the Crystallography Open Database"}, "values": {"host_band_gap_eV": 7.48, "stable_charges": [3, 1, 0, -1], "further_charges_may_be_stable": true, "transition_levels": [{"charges": "+3/+1", "above_valence_band_eV": null, "below_conduction_band_eV": null}, {"charges": "+1/0", "above_valence_band_eV": 1.97, "below_conduction_band_eV": 5.51}, {"charges": "0/-1", "above_valence_band_eV": 2.58, "below_conduction_band_eV": 4.9}], "formation_energy_with_fermi_level_at_valence_band_top_eV": {"+3": null, "+2": null, "+1": 0.41, "0": 2.38, "-1": 4.97}, "formation_energy_with_fermi_level_in_mid_gap_eV": 1.22, "growth_for_these_energies": {"favours_the_defect": "most", "chemical_potentials_from_elements_at_0_K_eV": {"N": -1.03, "O": -3.94}, "in_equilibrium_with": ["N₂ gas at 1000 K and 1 bar", "solid Ca₁₀O(PO₄)₆ from the Materials Project", "solid CaP₂N₄ from our own calculations"]}, "unpaired_electrons": {"+3": null, "+1": 0, "0": 1, "-1": 0}, "capture_of_a_carrier": {"charge_before": 0, "captures": "electron", "zero_phonon_line_eV": 4.9, "relaxation_energy_eV": 1.68, "mean_phonon_energy_meV": 73, "huang_rhys_factor": null, "classical_barrier_to_nonradiative_capture_eV": null, "emission_peak_if_radiative_eV": 3.23, "emission_width_at_300_K_eV": 0.87}}, "ground_state": {"method": "r²SCAN", "program": "our DFT code", "energy_above_hull_meV_per_atom": 15, "magnetic_order": "none"}, "notes_on_the_results": {"notes": ["Charges from +3 to −1 were calculated, in a supercell of 78 atoms whose images lie 10.1 Å apart. There, at one mean-value k-point, away from Γ, VASP relaxed 17 defect structures with PBEsol, and then, with r²SCAN, the best at each charge that the defect held. A relaxation stops, often at its first step in the second functional, once it is predicted to gain under 4 meV more in the first or 8 meV in the second, and that gain is counted. One that runs out of steps may have up to 50 meV left. The size correction (after Kumagai and Oba) uses a static permittivity of 9 to 35 by axis. Of two sites it is on the one that is lowest at a charge of −1, by 0.18 eV in PBEsol. Its other charges were started only there, and on another site its levels may differ.", "Aligned by the mean electrostatic potential, HSE06's valence-band top lies 0.82 eV below r²SCAN's, and its conduction-band bottom 0.34 eV above r²SCAN's, whose gap is 6.32 eV with the supercell's settings. Unless it is said below, a deep level stays put while those edges move, so its depth changes by that edge's shift.", "The formation energies and levels are from single points in our DFT code with r²SCAN, at the same k-point, on the structures that VASP relaxed: the perfect cell's and the defect's at charges of +3, +2, +1, 0 and −1. The elements' energies are our DFT code's too, as the chemical potentials are. The structures, the spins, the orbitals that decide which states count and the relaxation that follows a capture are VASP's. So are r²SCAN's own gap and band edges above, and the energy by which the perfect crystal traps a carrier, which therefore compares only roughly with the energies here.", "A charge between +3 and +1 may be stable too.", "At a charge of −1, it has 1 P at 1.56 Å and 2 Ca at 2.38 Å, where O had 1 P at 1.55 Å and 2 Ca at 2.43 to 2.49 Å. At a charge of 0, with one unpaired electron and 73% of the atoms' spin on one N, it has 1 P at 1.62 Å and 1 Ca at 2.48 Å, where O had 1 P at 1.55 Å and 1 Ca at 2.49 Å. At a charge of +1, it has 1 O at 1.52 Å and 1 P at 1.67 Å, where O had 1 P at 1.55 Å, and lies 0.8 Å off the site. At a charge of +3, it has 2 O at 1.44 to 1.53 Å, where O had 1 P at 1.55 Å (of which 1 P is now 2.44 Å away), and lies 1.6 Å off the site, and one P atom has moved 1.0 Å away from the defect's site.", "At a charge of 0 the defect can capture an electron from the conduction-band bottom, which frees 4.90 eV. The atoms then move, by 3.8 amu^½ Å in mass-weighted distance, and give 1.68 eV to phonons, so the emission peaks at 3.23 eV. Of that relaxation, 0.58 eV is the correction for the cell's size, mostly for the ions' polarisation beyond it. The motion and its forces are only those within the cell. By the forces that set off that motion, the phonons' mean energy is 73 meV. That makes the band 0.82 eV wide at half its height in the cold, and 0.87 eV at 300 K. The classical barrier to capture and the Huang–Rhys factor are too sensitive to the small forces that were left on the initial structure to be given. Any error in HSE06's gap passes into these energies. Stiff modes rule the phonons' mean energy, so a Huang–Rhys factor made from it would be a lower bound. The electron is taken from its band's edge, though by this method it first traps itself in this crystal, by 0.55 eV, which would lower the zero-phonon line by as much. In our tests in GaN, this method's emission peaks were 0.15 to 0.9 eV too low.", "N₂ and O₂ are taken as no richer than at 1000 K and 1 bar, and all else is at 0 K. With the Fermi level near enough to the valence-band top, or less than 2.52 eV below the conduction-band bottom, its energy may be below zero, and if so it would form until it had pushed the Fermi level back.", "By this method, the last hole at a charge of +3 is bound hardly more deeply, if at all, than one that traps itself in the perfect crystal, which gains 0.99 eV with its self-interaction avoided. So it may belong or pass to the host, and that charge may not be stable. No charge more positive than +3 was calculated, though it may reach one, so a level may be missing, and the formation energy too high. Only the nearest neighbours are listed, so longer bonds may be left out. HSE06 often makes so wide a gap too narrow, by a few tenths of an eV or, in the widest, by over 2 eV, so levels may lie further from one edge or both than is given, and one just inside the true gap may be missed. The edges' error also passes into the formation energies of charged states, and of those with a shallow or localised carrier.", "At one or more charges, the potentials at the distant atoms, on which the correction for the supercell's size is aligned, disagree among themselves. So that correction is unusually uncertain there, and the values that it's likeliest to spoil aren't given.", "With two or more holes, this defect may have a lower structure than the search found, since the atoms around it can then bond or move in more ways than were tried. So the values that this is likeliest to change aren't given, and the others are for the structures that were found.", "The remaining notes are on the crystal's structure and ground state.", "The crystal lies 15 meV per atom above another structure of this formula, one from the Materials Project in space group R3."]}, "run_times": {"this_property": ["Our DFT code, r²SCAN single point (13 atoms, 108 k-points): 6 s on 4 vCPUs (Intel Xeon).", "Our DFT code, HSE06 single point with band energies (13 atoms, 36 k-points, bands at 1 k-point): 14 s on 16 vCPUs (AMD EPYC).", "Our DFT code, r²SCAN single point with band energies (13 atoms, 196 k-points, bands at 4 k-points): 7 s on 4 vCPUs (Intel Xeon).", "Our DFT code, r²SCAN DFPT Γ-point phonons, permittivity and Born charges with their ground state (13 atoms, 108 k-points, further k-points of its own for the field's response): 18 s on 16 vCPUs (AMD EPYC).", "pydefect, finite-size charge corrections, 20 runs: 2 to 3 s each on 4 vCPUs, summing to 44 s.", "Our DFT code, r²SCAN single point, 6 runs (78 atoms, 1 k-point): from 22 s to 1.9 min (spin-polarised) on 4 vCPUs (Intel Xeon), summing to 8.2 min.", "Its runs, timed or not, include those on the perfect crystal, and any on an element, but not those behind its hull of competing phases."]}}